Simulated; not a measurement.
{"formula": "CrTeSe", "space_group": "C2/m", "property": "electric field gradients and quadrupole couplings", "method": {"name": "r²SCAN+rVV10", "program": "dft", "known_error": "In our tests on 74 crystals, none a known magnet or with a U, 83 quadrupole couplings lay typically 10% from the measured ones, but small ones can be far off, and in four salts with nearly degenerate d orbitals Fe's Mössbauer splittings were mostly 1.6 to 3 times too large."}, "notes": ["The gradients are for atoms at rest. Vzz is the tensor's principal value of largest size. A coupling is the size of eQVzz/h, for the isotope's tabulated quadrupole moment Q (Stone, IAEA, INDC(NDS)-0833, 2021). A site's number counts its element's sites in the structure's order.", "Spin–orbit coupling is left out, which can move the gradients at and beside Te. In our tests it moved some heavy elements' by next to nothing, and Bi's in Bi₂Se₃ by over half.", "The gradients are those of the magnetic state, whose order, uneven filling of the orbitals or slight distortion can give a site a gradient or an asymmetry that the structure's symmetry forbids. Where it makes a site's atoms differ, the largest is given. An NQR line leaves out the hyperfine field of that order, which would split it.", "The remaining notes are on the crystal's structure and ground state.", "Without a U, r²SCAN+rVV10 can turn an insulating sulfide or selenide with moments into a metal, as r²SCAN did GaV₄S₈ in our tests, though most such metals had no gap in HSE06 either.", "r²SCAN+rVV10 can give a metal moments that are too large, or that the real one lacks, and can choose the wrong order.", "r²SCAN's large moments on Cr made several metals' volumes over 5% too large in our tests."], "caution": "Some of these results are doubtful; see the notes after them.", "structure": {"cell": {"a": 12.725, "b": 3.6, "c": 6.306, "beta": 95.46}, "sites": [["Cr", "2a", 0, 0, 0], ["Cr", "2d", 0, 0.5, 0.5], ["Te", "4i", 0.1334, 0, 0.3583], ["Se", "4i", 0.3914, 0, 0.1483]], "relaxed_in": "r²SCAN+rVV10", "starting_structure": "a calculated one from the Alexandria database"}, "values": {"sites": {"Cr1": {"Vzz_1e21_V_per_m2": 1.8, "asymmetry": 0.16, "Vzz_axis": "at 80° to its shortest bond (to Se)", "isotope": "53Cr", "quadrupole_coupling_size_MHz": 6.53, "highest_NQR_line_MHz": 3.28}, "Cr2": {"Vzz_1e21_V_per_m2": -1.79, "asymmetry": 0.78, "Vzz_axis": "at 24° to its shortest bond (to Se)", "isotope": "53Cr", "quadrupole_coupling_size_MHz": 6.48, "highest_NQR_line_MHz": 3.55}, "Te": {"Vzz_1e21_V_per_m2": 14.5, "asymmetry": 0.78}, "Se": {"Vzz_1e21_V_per_m2": 6.1, "asymmetry": 0.96}}}, "ground_state": {"method": "r²SCAN+rVV10", "program": "dft", "energy_above_hull_meV_per_atom": 107, "magnetic_order": "ferromagnetic"}, "notes_on_the_results": {"notes": ["By Löwdin's projections, Cr1's d orbitals hold 4.85 electrons, and dxy + dx²−y² − (dxz + dyz)/2 − dz² is −0.06, with z along the axis of Vzz; Cr2's d orbitals hold 4.94 electrons, and dxy + dx²−y² − (dxz + dyz)/2 − dz² is +0.06, with z along the axis of Vzz. These counts move charge from anions to cations, so they compare only between sites with like neighbours, and to about 0.03 electron. A positive imbalance makes Vzz more positive, but uneven p orbitals, which aren't counted, often outweigh it.", "At Te and Se, a coarser mesh of k-points may change the gradient by up to a quarter, or by 0.04 × 10²¹ V/m² where it is small.", "Where the asymmetry is near 1, Vzz's sign and axis say little.", "The remaining notes are on the crystal's structure and ground state.", "Another structure of this formula, one from Alexandria in space group P3m1, lies 32 meV per atom below the crystal."]}, "run_times": {"this_property": ["r²SCAN+rVV10 single point with electric field gradients, 2 runs (6 atoms, spin-polarised): 62 s (3,000 k-points) and 85 s (1,440 k-points) on 16 vCPUs.", "r²SCAN+rVV10 single point (6 atoms, 640 k-points, spin-polarised): 20 s on 16 vCPUs (AMD EPYC).", "Together these used 45 vCPU-minutes."]}}